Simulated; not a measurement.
{"formula": "PrH2", "space_group": "Fm-3m", "property": "relaxed structure and ground state", "method": {"name": "vdW-DF3-opt2", "program": "VASP 6.6.1", "in_general": "The crystal is relaxed with density functional theory in VASP, a plane-wave PAW code, using vdW-DF3-opt2, a nonlocal van der Waals functional, with spin. DFT starts from a learned potential's guess (PET-MAD or PET-OMat) where that lies near the starting structure, and from the starting structure too where the guess goes far. A few collinear magnetic orders are tried wherever a moment survives, and the relaxation keeps the starting symmetry unless such an order lowers it. All this is at 0 K, for perfectly ordered crystals, without zero-point energy, spin–orbit coupling or a Hubbard U. VASP gives the energies, forces and stresses, and our own optimiser moves the atoms and the cell, with the stress corrected for the finite cutoff.", "caveats": ["Holding 4f in the core can leave false steps in formation energy against La and Lu, which keep it in the valence. We haven't measured them in vdW-DF3-opt2. A frozen 4f shell overstates the lanthanides' contraction. In our r²SCAN tests against measured cells, insulators' volumes were typically 2% too large with Pr or Nd and 1 to 2% too small with Dy to Tm, against 0.5% too large with Y, La or Lu.", "Our PAW files hold the 4f electrons of Pr in the core, as those of a trivalent ion, so its 4f moments and levels are left out unless a method treats that shell by name."]}, "notes": ["Pr is calculated as trivalent, with its 4f electrons held in the core, so their moment and levels are left out.", "Holding 4f in the core can leave false steps in formation energy against La and Lu, which keep it in the valence. We haven't measured them in vdW-DF3-opt2. A frozen 4f shell overstates the lanthanides' contraction. In our r²SCAN tests against measured cells, insulators' volumes were typically 2% too large with Pr or Nd and 1 to 2% too small with Dy to Tm, against 0.5% too large with Y, La or Lu."], "structure": {"cell": {"a": 5.525}, "sites": [["Pr", "4a", 0, 0, 0], ["H", "8c", 0.25, 0.25, 0.25]], "relaxed_in": "vdW-DF3-opt2", "starting_structure": "a measured one, of the deuterated compound, from the Crystallography Open Database", "before_relaxation": {"space_group": "Fm-3m", "cell": {"a": 5.491}, "sites": [["Pr", "4a", 0, 0, 0], ["H", "8c", 0.25, 0.25, 0.25]]}}, "values": {"volume_Å3_per_atom": 14.06, "density_g_per_cm3": 5.63, "formation_energy_eV_per_atom": -0.674, "band_gap_eV": 0.0, "magnetic_order_without_4f_moments": "none"}, "measured": ["Measured at an unlisted temperature: a = 5.491 Å (Arons and Cable, Solid State Communications 55, 835, 1985; COD 1537670). That crystal had deuterium in place of hydrogen. The relaxed volume is 1.9% larger."], "notes_on_the_results": {"notes": ["Relaxed PrH₂: space group Fm-3m, 3 atoms in the primitive cell, 14.06 Å³ per atom, 5.63 g/cm³", "Neighbours: Pr has 8 H at 2.39 Å and 12 Pr at 3.91 Å [PrH₈ cube]. H has 4 Pr at 2.39 Å.", "Formation energy: −0.674 eV per atom, from double hcp Pr (space group P6_3/mmc) and H₂ molecules.", "Magnetism: no moments. No lower state came from starting with parallel spins. The first, coarse run had moments, which died in the relaxation. Pr's 4f moment is left out, since its 4f electrons are held in the core.", "Band gap (vdW-DF3-opt2): none, so it is a metal. The density of states at the Fermi level, averaged over about 0.1 eV, is 0.28 per eV per atom."]}, "run_times": {"this_calculation": ["VASP, vdW-DF3-opt2 single point, 3 runs (3 atoms, light settings): from 8 s (8×8×8 k-mesh) to 14 s (8×8×8 k-mesh, spin-polarised) on 16 vCPUs, summing to 31 s.", "The learned potential PET-OMat, finite-difference Hessian to precondition DFT's relaxation, 3 runs (3 atoms): 10 to 12 s each on 4 vCPUs (Intel Xeon), summing to 34 s.", "VASP, vdW-DF3-opt2 relaxation, 3 runs (3 atoms, 3 steps): from 36 s (8×8×8 k-mesh, spin-polarised) to 36 s (14×14×14 k-mesh) on 16 vCPUs, summing to 1.8 min.", "VASP, vdW-DF3-opt2 single point with band energies (3 atoms, 1,024 k-points, bands at 108 k-points): 19 s on 16 vCPUs (AMD EPYC).", "Together these used 44 vCPU-minutes."]}}